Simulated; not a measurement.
{"formula": "TmOs2", "space_group": "P6_3/mmc", "property": "plasma frequency and Fermi velocity", "method": {"name": "r²SCAN", "program": "Our DFT code and BoltzTraP2 26.3.1", "known_error": "In our tests on 28 metals, its plasma frequencies missed the measured ones by 13% in the median and were mostly too high, most of all in the magnets Fe and FeSn, at 1.7 and 2.6 times the measured."}, "notes": ["BoltzTraP2 interpolated the bands from 216 irreducible k-points. The sums over the Fermi surface are at 300 K, without spin–orbit coupling. The plasma frequency is Drude's, unscreened. All electrons are taken to have one mean free path λ, which isn't calculated. Correlations that make electrons heavier are left out.", "The remaining notes are on the crystal's structure and ground state.", "Tm is calculated as trivalent, with its 4f electrons held in the core, so their moment and levels are left out. Its PAW file is pslibrary's, regenerated with an added f projector that was set by agreement with VASP.", "The ground state's values with spin–orbit coupling are our DFT code's without it, plus the changes that VASP finds in r²SCAN, since our DFT code can't add it with our PAW files that hold 4f electrons in the core."], "values": {"plasma_frequency_eV": 4.03, "rms_fermi_velocity_1e5_m_per_s": 3.24, "resistivity_times_mean_free_path_1e-16_ohm_m2": 10.5, "lowest_plasma_frequency_eV": 3.37, "highest_plasma_frequency_eV": 5.09, "resistivity_times_mean_free_path_along_best_axis_1e-16_ohm_m2": 6.61, "resistivity_times_mean_free_path_along_worst_axis_1e-16_ohm_m2": 14.9}, "structure": {"cell": {"a": 5.255, "c": 8.746}, "sites": [["Tm", "4f", "1/3", "2/3", 0.0659], ["Os", "2a", 0, 0, 0], ["Os", "6h", 0.8276, 0.6552, 0.25]], "relaxed_in": "r²SCAN", "starting_structure": "a calculated one from the Materials Project"}, "ground_state": {"method": "r²SCAN", "program": "our DFT code", "energy_above_hull_meV_per_atom": 0, "magnetic_order_without_4f_moments": "none"}, "notes_on_the_results": {"notes": ["The plasma frequency is 3.37 eV in the ab plane and 5.09 along c, with a root mean square of 4.03. On their own k-mesh, these sums have 1.03 states per eV and atom at the Fermi level.", "The resistivity times λ is 14.9 × 10⁻¹⁶ Ω m² in the ab plane and 6.61 along c, with a harmonic mean of 10.5."]}, "run_times": {"this_property": ["Our DFT code, r²SCAN single point with band energies (12 atoms, 320 k-points, bands at 48 k-points): 20 s on 4 vCPUs (AMD EPYC).", "Our DFT code, r²SCAN single point with band energies, 4 runs (12 atoms, 320 k-points): from 9 s (bands at 105 k-points) to 23 s (bands at 320 k-points) on 16 vCPUs (AMD EPYC), summing to 69 s.", "BoltzTraP2, band interpolation and Boltzmann transport, 3 runs (12 atoms, 15 bands): from 3 s (48 irreducible k-points) to 4 s (216 irreducible k-points) on 4 vCPUs (AMD EPYC), summing to 11 s.", "Together these used 20 vCPU-minutes."]}}